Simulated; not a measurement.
{"formula": "TlAg2CaF8", "space_group": "P2/m", "property": "electric field gradients and quadrupole couplings", "method": {"name": "r²SCAN", "program": "dft", "known_error": "In our tests on 74 crystals, none a known magnet or with a U, 83 quadrupole couplings lay typically 10% from the measured ones, but small ones can be far off, and in four salts with nearly degenerate d orbitals Fe's Mössbauer splittings were mostly 1.6 to 3 times too large."}, "notes": ["The gradients are for atoms at rest. Vzz is the tensor's principal value of largest size. A coupling is the size of eQVzz/h, for the isotope's tabulated quadrupole moment Q (Stone, IAEA, INDC(NDS)-0833, 2021). A site's number counts its element's sites in the structure's order.", "Spin–orbit coupling is left out, which can move the gradients at and beside Tl. In our tests it moved some heavy elements' by next to nothing, and Bi's in Bi₂Se₃ by over half.", "We haven't compared a gradient at Tl with measurement, so the known error doesn't cover it.", "The gradients are those of the magnetic state, whose order, uneven filling of the orbitals or slight distortion can give a site a gradient or an asymmetry that the structure's symmetry forbids. Where it makes a site's atoms differ, the largest is given. An NQR line leaves out the hyperfine field of that order, which would split it.", "The remaining notes are on the crystal's structure and ground state.", "Without a U, r²SCAN can turn an insulating oxide or halide with moments into a metal.", "r²SCAN can give a metal moments that are too large, or that the real one lacks, and can choose the wrong order."], "caution": "Some of these results are doubtful; see the notes after them.", "structure": {"cell": {"a": 5.511, "b": 3.977, "c": 7.523, "beta": 93.24}, "sites": [["Tl", "1a", 0, 0, 0], ["Ag", "2n", 0.4994, 0.5, 0.2533], ["Ca", "1c", 0, 0, 0.5], ["F", "2m", 0.2313, 0, 0.25], ["F", "2m", 0.2367, 0, 0.7734], ["F", "2n", 0.2357, 0.5, 0.014], ["F", "2n", 0.2442, 0.5, 0.5122]], "relaxed_in": "r²SCAN", "starting_structure": "a calculated one from the Alexandria database"}, "values": {"sites": {"Tl": {"Vzz_1e21_V_per_m2": -15.1, "asymmetry": 0.99}, "Ag": {"Vzz_1e21_V_per_m2": 10.1, "asymmetry": 0.66}, "Ca": {"Vzz_1e21_V_per_m2": -1.14, "asymmetry": 0.55, "Vzz_axis": "at 20° to its shortest bond (to F)", "isotope": "43Ca", "quadrupole_coupling_size_MHz": 1.13, "highest_NQR_line_MHz": 0.234}, "F1": {"Vzz_1e21_V_per_m2": 7.81, "asymmetry": 0.0}, "F2": {"Vzz_1e21_V_per_m2": 8.26, "asymmetry": 0.12}, "F3": {"Vzz_1e21_V_per_m2": -4.36, "asymmetry": 0.07}, "F4": {"Vzz_1e21_V_per_m2": 6.52, "asymmetry": 0.03}}}, "ground_state": {"method": "r²SCAN", "program": "dft", "energy_above_hull_meV_per_atom": 29, "magnetic_order": "ferromagnetic", "kind_of_order_is_decided_in_this_method": false}, "notes_on_the_results": {"notes": ["At Tl, Ag, F1, F2, F3 and F4, a coarser mesh of k-points may change the gradient by up to a quarter, or by 0.04 × 10²¹ V/m² where it is small.", "Where the asymmetry is near 1, Vzz's sign and axis say little.", "The remaining notes are on the crystal's structure and ground state.", "The magnetic order is undecided, since the lowest states are too close to rank with confidence.", "The ground state's Fermi level lies about 0.2 eV above a gap of about 0.3 eV, with 1 electron between them for every 12 atoms, and about 0.2 eV below a gap of about 1.0 eV, with 1 hole between them for every 12 atoms."]}, "run_times": {"this_property": ["r²SCAN single point with electric field gradients, 2 runs (12 atoms, spin-polarised): 39 s (540 k-points) and 1.8 min (1,120 k-points) on 16 vCPUs (Intel Xeon)."]}}